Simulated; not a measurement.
{"formula": "Ga2GeTe", "space_group": "I-42d", "property": "point defect", "of": {"defect": "Ga vacancy"}, "method": {"name": "HSE06 supercell at one k-point, with the atoms held where r²SCAN+rVV10 left them after a search in PBEsol, and corrected for its size", "program": "VASP 6.6.1, with our DFT code for the band gap and the permittivities, our DFT code for the step to the valence-band top, and pydefect 0.10.1 for the correction", "known_error": "This sort of defect wasn't checked systematically, but donors' levels deeper than 0.1 eV were 0.3 eV from measured ones on average, and anion vacancies' 0.5 eV. Any check of this hybrid's levels against measurement, here or in the notes, used r²SCAN's step from the supercell's highest filled level to the valence-band top. None was repeated with the hybrid's own step, which is used here. That step is calculated in our DFT code, and is taken to be the same in VASP."}, "notes": ["Charges from +1 to −3 were calculated, in a supercell of 48 atoms whose images lie 11.1 Å apart. There, at one mean-value k-point, away from Γ, VASP relaxed 25 defect structures with PBEsol, and then, with r²SCAN+rVV10, the best at each charge that the defect held. A relaxation stops, often at its first step in the second functional, once it is predicted to gain under 4 meV more in the first or 8 meV in the second, and that gain is counted. One that runs out of steps may have up to 50 meV left. The size correction (after Kumagai and Oba) uses a static permittivity of 15.7 to 16.3 by axis.", "Only the nearest neighbours are listed, so longer bonds may be left out.", "The remaining notes are on the crystal's structure and ground state.", "Without spin–orbit coupling, a narrow gap in r²SCAN+rVV10 of a compound of Sb, Te, Hg or Tl can be too wide as well as too narrow.", "With spin–orbit coupling a gap in r²SCAN+rVV10 is usually too narrow, so it needn't be nearer the real one than the gap without."], "caution": "Some of these results are doubtful; see the notes after them.", "structure": {"cell": {"a": 5.934, "c": 11.879}, "sites": [["Ga", "8d", 0.2056, 0.25, 0.125], ["Ge", "4a", 0, 0, 0], ["Te", "4b", 0, 0, 0.5]], "relaxed_in": "r²SCAN+rVV10", "starting_structure": "a calculated one from the Alexandria database"}, "values": {"host_band_gap_eV": 1.13, "stable_charges": [1, -1, -2, -3], "transition_levels": [{"charges": "+1/-1", "above_valence_band_eV": 0.15, "below_conduction_band_eV": 0.98}, {"charges": "-1/-2", "above_valence_band_eV": 0.72, "below_conduction_band_eV": 0.41}, {"charges": "-2/-3", "above_valence_band_eV": 0.95, "below_conduction_band_eV": 0.19}]}, "ground_state": {"method": "r²SCAN+rVV10", "program": "our DFT code", "energy_above_hull_meV_per_atom": 0, "magnetic_order": "none"}, "notes_on_the_results": {"notes": ["VASP then ran HSE06 on four of the defect's structures and on the perfect cell, with the atoms held. Those are the states that were stable in r²SCAN or might become so, and the hybrid hasn't tested any other charge. The valence-band top is the perfect cell's highest level, moved by HSE06's own step from its k-point to the true top, and the gap of 1.1 eV is HSE06's by our DFT code. These values leave out spin–orbit coupling, which narrows the ground state's gap by 0.17 eV. The step from the perfect cell's highest filled level to the valence-band top is 0.43 eV, by two HSE06 runs in our DFT code on r²SCAN+rVV10's structures: the perfect supercell at its one k-point, and the crystal's own cell on a k-mesh. Having only one k-point shifts that level, usually downwards through the exact exchange, and counting the step from it cancels that error.", "As the Fermi level rises through the gap, the defect's charge goes from +1 to −1, then −2, then −3. (+1/−1) lies 0.15 eV above the valence-band top and 0.98 eV below the conduction-band bottom. It takes more than one electron at once (negative U), and there the charge 0 lies 0.13 eV higher by a hydrogen-like estimate. (−1/−2) lies 0.72 eV above the valence-band top and 0.41 eV below the conduction-band bottom. (−2/−3) lies 0.95 eV above the valence-band top and 0.19 eV below the conduction-band bottom.", "Counting from the valence-band top, the study from r²SCAN+rVV10's energies, in the same gap, has (+1/−1) at 0.02 eV; (−1/−2) at 0.61 eV; (−2/−3) at 0.89 eV.", "At a charge of −3, its 2 nearest Ge (at first 2.43 Å away) move about 0.55 Å inwards, and its 2 nearest Te (at first 2.73 Å away) move about 0.1 Å inwards. At a charge of −2, with one unpaired electron and 31% of the atoms' spin on one Ge, its 2 nearest Ge (at first 2.43 Å away) move by 0.4 to 0.6 Å inwards, and its 2 nearest Te (at first 2.73 Å away) move about 0.1 Å inwards. At a charge of −1, its 2 nearest Ge (at first 2.43 Å away) move about 0.5 Å inwards, and its 2 nearest Te (at first 2.73 Å away) move about 0.1 Å inwards. At a charge of +1, one Te atom nearby moves 1.7 Å towards the site, and then has 2 Ge at 2.75 to 2.78 Å and 1 Ga at 2.97 Å.", "At a charge of −1 or above, the vacancy's holes can bond the anions around it in many ways. So further starting structures brought those anions together, or moved one towards the empty site. The most promising new structures, if any, were also relaxed in r²SCAN+rVV10, and count where it finds them clearly lower. A still lower one isn't ruled out. That near the conduction-band bottom, and at so high a charge, (−2/−3) may not lie in the gap at all, given the error of the correction for the cell's size.", "The charge −2 is stable by only 0.11 eV, which is within this method's error, so it may not be stable at all."]}, "run_times": {"this_property": ["Our DFT code, r²SCAN single point, 2 runs (8 atoms): 12 s (75 k-points) and 16 s (200 k-points) on 4 vCPUs (Intel Xeon).", "Our DFT code, r²SCAN single point with band energies, 3 runs (8 atoms): from 6 s (5×5×5 k-mesh, bands at 4 k-points) to 23 s (147 k-points, bands at 3 k-points) on 4 vCPUs, summing to 51 s.", "Our DFT code, HSE06 single point with band energies (8 atoms, 75 k-points, bands at 3 k-points): 58 s on 16 vCPUs (AMD EPYC).", "Our DFT code, r²SCAN DFPT Γ-point phonons, permittivity and Born charges with their ground state (8 atoms, 200 k-points, further k-points of its own for the field's response): 3.3 min on 4 vCPUs (AMD EPYC 9R45).", "pydefect, finite-size charge corrections, 38 runs: 2 to 4 s each on 4 vCPUs, summing to 1.8 min.", "Our DFT code, HSE06 single point of the perfect supercell for the step to the valence-band top (48 atoms, 1 k-point): 27 s on 16 vCPUs (Intel Xeon).", "Our DFT code, HSE06 single point with band edges for the step to the valence-band top (8 atoms, 125 k-points): 24 s on 16 vCPUs (Intel Xeon).", "Its runs, timed or not, include those on the perfect crystal, and the semilocal search for the defect's structures."]}}